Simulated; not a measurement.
{"formula": "BeSiAsP", "space_group": "Cc", "property": "Seebeck coefficient against doping and temperature", "of": {"carriers": "electrons"}, "method": {"name": "Boltzmann equation at a constant relaxation time, on r²SCAN's bands with spin–orbit coupling", "program": "The DFT code and BoltzTraP2 26.3.1"}, "notes": ["BoltzTraP2 interpolated the bands from 618 k-points that symmetry leaves distinct, and misses further points near the edges by about 2 meV.", "Each mass is that of one parabolic band with as many electrons and the same conductivity or Seebeck coefficient.", "The values without an axis are for grains of all orientations side by side. In so low a symmetry the axes are the conductivity's principal ones, which are found anew at each doping and temperature.", "While one sign of carrier conducts, the coefficient depends on how the relaxation time changes with energy, and not on its length. The second set of values has scattering in proportion to the density of states, which in doped crystals missed measurements by more, nearly always falling short, and sometimes had the wrong sign.", "The highest power factor is sought among the dopings of 10¹⁷ to 10²¹ per cm³ that give the coefficient the carriers' own sign, and leave the Fermi level within 0.5 eV of the gap.", "Doping only moves the Fermi level in the static crystal's bands, which is crude at 10²¹ per cm³. Phonon drag and polarons are left out, and whether the crystal can be so doped or so heated isn't calculated.", "The remaining notes are on the crystal's structure and ground state.", "The gap in r²SCAN is typically 20 to 30% too narrow, by our tests."], "caution": "Some of these results are doubtful; see the notes after them.", "structure": {"cell": {"a": 7.39, "b": 7.39, "c": 6.372, "beta": 125.22}, "sites": [["Be", "4a", 0, 0.133, 0], ["Si", "4a", 0.0134, 0.3807, 0.4999], ["As", "4a", 0.1241, 0.1164, 0.7501], ["P", "4a", 0.1392, 0.3685, 0.2499]], "relaxed_in": "r²SCAN", "starting_structure": "a calculated one from the Open Quantum Materials Database"}, "values": {"net_doping_per_cm3": [1e+18, 1e+19, 1e+20, 1e+21], "seebeck_coefficient_microvolt_per_K": {"300 K": [-501, -305, -126, -36], "600 K": [-590, -392, -203, -71], "900 K": [-645, -449, -256, -103]}, "seebeck_coefficient_with_scattering_by_density_of_states_microvolt_per_K": {"300 K": [-455, -261, -91, -17], "600 K": [-540, -342, -155, -36], "900 K": [-588, -392, -200, -57]}, "seebeck_coefficient_by_axis_microvolt_per_K": {"best conducting": {"300 K": [-497, -301, -124, -36], "600 K": [-585, -388, -199, -70], "900 K": [-640, -444, -252, -102]}, "second": {"300 K": [-506, -310, -131, -38], "600 K": [-596, -399, -209, -73], "900 K": [-651, -455, -262, -105]}, "third": {"300 K": [-501, -304, -125, -34], "600 K": [-589, -391, -201, -68], "900 K": [-643, -447, -253, -99]}}, "conductivity_over_relaxation_time_1e18_per_ohm_m_s": {"300 K": [0.074, 0.74, 7.1, 57], "600 K": [0.069, 0.69, 6.7, 56], "900 K": [0.065, 0.65, 6.3, 55]}, "conductivity_over_relaxation_time_by_axis_1e18_per_ohm_m_s": {"best conducting": {"300 K": [0.09, 0.89, 8.4, 64], "600 K": [0.081, 0.8, 7.8, 64], "900 K": [0.074, 0.74, 7.2, 62]}, "second": {"300 K": [0.071, 0.71, 7.0, 62], "600 K": [0.069, 0.69, 6.8, 61], "900 K": [0.067, 0.67, 6.6, 60]}, "third": {"300 K": [0.063, 0.63, 6.0, 44], "600 K": [0.058, 0.58, 5.6, 44], "900 K": [0.054, 0.54, 5.3, 43]}}, "undoped_seebeck_coefficient_microvolt_per_K": {"600 K": -114, "900 K": -50}, "undoped_seebeck_coefficient_with_scattering_by_density_of_states_microvolt_per_K": {"600 K": 6, "900 K": -69}, "undoped_seebeck_coefficient_by_axis_microvolt_per_K": {"best conducting": {"600 K": -48, "900 K": -19}, "second": {"600 K": -137, "900 K": -78}, "third": {"600 K": -187, "900 K": -61}}, "undoped_conductivity_over_relaxation_time_1e18_per_ohm_m_s": {"600 K": 2.8e-05, "900 K": 0.0039}, "undoped_conductivity_over_relaxation_time_by_axis_1e18_per_ohm_m_s": {"best conducting": {"600 K": 3.5e-05, "900 K": 0.0046}, "second": {"600 K": 2.8e-05, "900 K": 0.0039}, "third": {"600 K": 2.3e-05, "900 K": 0.0032}}, "undoped_carriers_of_each_sign_per_cm3": {"600 K": 230000000000000.0, "900 K": 3.2e+16}, "fermi_level_above_the_conduction_band_bottom_eV": {"300 K": [-0.09, -0.02, 0.06, 0.3], "600 K": [-0.23, -0.11, 0.03, 0.29], "900 K": [-0.39, -0.21, -0.02, 0.28]}, "conductivity_mass_in_electron_masses": {"300 K": [0.38, 0.38, 0.39, 0.5], "600 K": [0.41, 0.41, 0.42, 0.5], "900 K": [0.43, 0.44, 0.44, 0.51]}, "seebeck_mass_in_electron_masses": {"300 K": [1.1, 1.1, 1.0, 1.2], "600 K": [1.1, 1.1, 1.1, 1.2], "900 K": [1.1, 1.1, 1.1, 1.2]}, "highest_power_factor_over_relaxation_time_1e10_W_per_m_K2_s": {"300 K": 12, "600 K": 31, "900 K": 58}, "doping_at_that_power_factor_per_cm3": {"300 K": 8e+19, "600 K": 3e+20, "900 K": 8e+20}, "seebeck_coefficient_at_that_power_factor_microvolt_per_K": {"300 K": -142, "600 K": -135, "900 K": -116}, "gap_of_these_bands_eV": 1.3}, "ground_state": {"method": "r²SCAN", "program": "dft", "energy_above_hull_meV_per_atom": 4, "magnetic_order": "none"}, "notes_on_the_results": {"notes": ["The bands have a gap of 1.30 eV, against a gap of 1.35 eV without spin–orbit coupling.", "Within 0.3 eV of their bottom, the conduction bands have minima at the zone-boundary point k = (0, 0, 0.5) (one valley, shared by 2 bands), at Γ (one valley) and at the zone-boundary point k = (0, 0, 0.5) (one valley, shared by 2 bands, 0.27 eV higher). Here k is in the reciprocal axes of the conventional cell. Valleys with a barrier of under 15 meV between them count as one.", "The undoped values hang on the gap, and the coefficient above all on the assumption that electrons and holes have the same relaxation time. At 600 K the two sets disagree even in its sign, so the bands alone don't settle it. At 600 and 900 K they hold only for a perfect crystal, since a real one's defects can outnumber so few carriers. At 600 K the coefficient can be tens of μV/K off, since the sums count no state over 18 kT from the Fermi level. At 300 K the gap is too wide for the sums to give them."], "on_the_method": {"known_error": "In our only tests with gaps over 1 eV in r²SCAN, on three oxides and TiCoSb, whose gaps reach 2.2 eV, it fell short of all 14 measured coefficients, typically by a third."}}, "run_times": {"this_property": ["r²SCAN+SOC single point with band energies, 4 runs (8 atoms, 75 k-points): from 14 s (bands at 71 k-points) to 30 s (bands at 259 k-points) on 16 vCPUs (AMD EPYC), summing to 88 s.", "BoltzTraP2, band interpolation and Boltzmann transport (8 atoms, 16 bands, 618 irreducible k-points): 40 s on 4 vCPUs (AMD EPYC).", "BoltzTraP2, band interpolation and search for valleys (8 atoms, 16 bands, 618 irreducible k-points): 34 s on 4 vCPUs (AMD EPYC).", "Together these used 28 vCPU-minutes."]}}